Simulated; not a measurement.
{"formula": "ScAuAl", "space_group": "Pnma", "property": "orbital make-up of the electronic states", "method": {"name": "r²SCAN, with Löwdin's projections of the states", "program": "our DFT code", "known_error": "In our tests on 61 crystals, our DFT code and VASP agreed within 0.05 eV on a centre and 1 point on a share nine times in ten, but another choice of orbitals often changes a share by 10 to 60% of itself, and typically moves a centre by 0.1 eV, or by 0.3 for an early metal's d and 0.7 for a metal's p."}, "notes": ["Our DFT code projects the states on free atoms' orbitals, made orthogonal by Löwdin's method, and our own script averages over energy, so counts and shares are approximate.", "A shell's centre is the mean energy of the middle 80% of its filled states, over all its element's atoms, and its marks are the means around their 10% and 90% points. Its count includes its share of the bonds, so a formally empty shell has one too.", "Energies are from the Fermi level, and states are counted down to −12 eV, or −17 for Sc 3d and Al 3p. A shell may have gaps between its marks, so its centre is a mean and needn't be a level. Weight in a distant band can pull a mark far out, and the centre too.", "Densities of states are of both spins, and are converged to about 5%, except beside narrow peaks and in dips. Those at the Fermi level are averaged over about 0.1 eV, so beside a steep edge they take in its tail.", "The rest of the states lies in shells that aren't named, such as most elements' outer s, or in no orbital, as between the atoms. Most metals' empty p shells aren't projected on, so their neighbours' counts and shares take in part of that weight.", "The d shell of Sc is wide enough to take in part of the neighbours' states, so its weight in the filled states and at the Fermi level can be too high.", "These states are calculated without spin–orbit coupling, which would split Au 5d."], "values": {"filled_shells": {"Sc 3d": {"electrons_per_atom": 1.8, "centre_eV": -2.02, "lower_mark_eV": -6.1, "upper_mark_eV": -0.2}, "Au 5d": {"electrons_per_atom": 9.5, "centre_eV": -5.68, "lower_mark_eV": -6.5, "upper_mark_eV": -4.7}, "Al 3p": {"electrons_per_atom": 2.7, "centre_eV": -3.03, "lower_mark_eV": -6.8, "upper_mark_eV": -0.5}}, "states_at_the_fermi_level_per_eV_per_atom": 0.52, "mean_states_per_eV_per_atom_in_ranges_from_the_fermi_level": {"−1.5 to 0 eV": 0.56, "−0.3 to 0 eV": 0.51, "0 to 0.3 eV": 0.49, "0 to 1.5 eV": 0.64}, "shares_at_the_fermi_level_percent": {"Sc 3d": 59, "Al 3p": 21, "Au 5d": 5, "the rest": 15}, "states_at_the_fermi_level_per_eV_per_atom_of_its_element": {"Sc 3d": 0.92, "Au 5d": 0.072, "Al 3p": 0.34}}, "structure": {"cell": {"a": 6.746, "b": 4.322, "c": 7.599}, "sites": [["Sc", "4c", 0.0077, 0.25, 0.2025], ["Au", "4c", 0.2791, 0.25, 0.9062], ["Al", "4c", 0.1788, 0.25, 0.5794]], "relaxed_in": "r²SCAN", "starting_structure": "a calculated one from the Open Quantum Materials Database"}, "ground_state": {"method": "r²SCAN", "program": "our DFT code", "energy_above_hull_meV_per_atom": 6, "magnetic_order": "none"}, "repeats": [{"of": "the analysis of the shells", "report": ["Our own script projected VASP's r²SCAN states of our DFT code's structure on free atoms' orbitals, made orthogonal by Löwdin's method, so counts and shares are approximate.", "Filled states per atom, of the shells that this analysis covers, with their centre, and in brackets their mean energies around the 10% and the 90% mark: Sc 3d, 1.8 electrons at −2.02 eV (−6.17 to −0.22); Au 5d, 9.5 electrons at −5.71 eV (−6.54 to −4.72); Al 3p, 2.7 electrons at −3.03 eV (−6.79 to −0.54).", "Energies are from the Fermi level, and states are counted down to −12 eV, or −17 for Sc 3d and Al 3p. A shell may have gaps between its marks, and a little weight in a distant band can pull either one far out. The d shell of Sc is wide enough to take in part of its neighbours' states, so its count can be too high."]}, {"of": "the analysis of the Fermi level", "report": ["Our own script projected VASP's r²SCAN states of our DFT code's structure on free atoms' orbitals, made orthogonal by Löwdin's method, so counts and shares are approximate.", "States at the Fermi level, per eV and per atom of each element: Sc 3d 0.914, Au 5d 0.069 and Al 3p 0.337. So the states there are 59% Sc 3d, 4% Au 5d, 22% Al 3p and 15% in other orbitals. The d shell of Sc is wide enough to take in part of its neighbours' states, so its share can be too high.", "All the states, of both spins, per eV and atom: 0.518 at the Fermi level. Below it they average 0.508 over 0.3 eV and 0.559 over 1.5 eV, and above it 0.497 and 0.642.", "Within 1.5 eV of the Fermi level, and averaged over about 0.1 eV, that density is highest (1.02) at +0.80 eV, and stays above half of that from +0.58 to +1.43 eV. It is lowest (0.42) at +0.50 eV."]}], "notes_on_the_results": {"notes": ["Within 1.5 eV of the Fermi level the density of states, per eV and atom and averaged over about 0.1 eV, is highest (1.03) at +0.80 eV. It stays above half of that from +0.63 to +1.43 eV. Within 1.5 eV of the Fermi level it is lowest (0.41) at +0.50 eV.", "The remaining notes are on the crystal's structure and ground state.", "The crystal lies 6 meV per atom above another structure of this formula, one from the Materials Project in space group P-62c."]}, "run_times": {"this_property": ["Our DFT code, r²SCAN single point with density of states (12 atoms, 240 k-points, 1,350-point k-mesh for the density of states): 26 s on 16 vCPUs (Intel Xeon)."]}}